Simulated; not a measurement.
{"step": "CH3CH2CH2CH2* → CH3CH2CH2CH* + H*", "face": "Rh(211)", "about": "Part of a network of reactions for the thermal atomic layer deposition of Rh on itself. The slab was cut from the crystal at rev-vdW-DF2's lattice (a = 3.811 Å), and is 8.4 Å thick, with its lowest 50% of atoms held. It has (111) terraces three atoms wide, between (100) steps. In rev-vdW-DF2's tests of this slab with Cl, CO and an adatom, a finer k-mesh than the energies' moved an energy of adsorption by up to 0.02 eV (1.3%), a wider cell (where the site was the same) by 0.006 eV (0.4%), and more held layers by 0.03 eV (1.7%), where the percentages are of those energies' mean size. The clean slab has no moment in rev-vdW-DF2, but r²SCAN+rVV10 has a magnetic state that is 2 meV an atom lower, which isn't used.", "method": "Plane-wave PAW DFT in our DFT code. rev-vdW-DF2 made the structures and vibrations, from starts that learned potentials proposed, and r²SCAN+rVV10, optB88-vdW and RPBE are single points on those structures. optB88-vdW is close kin to rev-vdW-DF2, so their agreement shows little, and RPBE has no dispersion, so it binds large fragments too weakly. A star marks what is adsorbed. Each fragment is alone in its cell on a clean face, where a film that grows is crowded and rough. Energies are electronic, with no zero-point energy unless they say so. The slab is Rh72, with its lowest 36 atoms held, in a cell of 1.07 nm² by 25 Å, with a dipole correction. Its k-mesh is 2×2 shifted for structures and 3×3 for energies, which are extrapolated from a Gaussian smearing of 0.2 eV. Each energy had a search for lower electronic states. rev-vdW-DF2's also tested for a magnet, and the other methods have spin only where it found one. Wavenumbers are with the slab held still, so by the reduced mass the stretch of a bond to one of its atoms is too low, by up to about half where that atom is much the lighter. Reactants and products are each at their lowest found, and apart, from runs that aren't among those timed here. Atoms count as bonded within 1.22 times the sum of their covalent radii plus 0.1 Å, and hollows of different stacking aren't told apart.", "search": "The learned potential PET-MAD began 18 scans and 40 guesses with the bonds half made, and refined the lowest, which it also tried at 24 other places. Another learned potential climbed from 32 copies of the lowest tops. DFT tried 4 of the lowest paths, and a lower one may exist. Moves between sites and conformers are taken to be faster than the step. One calculator jumped between all these structures, which is the likely cause of any warning on its trajectory's energy.", "known_errors": ["Against 15 barriers of small molecules on Ru, Rh, Ir and NiAl, derived from measurements (three are those of functionals that match molecular beams, one of them RPBE), the mean absolute error was 0.41 eV (46% of the mean size) in rev-vdW-DF2, 0.50 (55%) in r²SCAN+rVV10, 0.35 (39%) in optB88-vdW and 0.16 (18%) in RPBE. On average rev-vdW-DF2 put the 7 from the gas 0.56 eV (77%) too low, the 5 splittings on the surface 0.29 eV (31%) too low and the 3 recombinations 0.28 eV (22%) too high. In rev-vdW-DF2, 29 differences between them of over 0.2 eV (0.87 on average) were 58% off, and 86% had the right sign. So rev-vdW-DF2 missed our pass mark (0.2 eV and 25%, with differences under 50% off and 85% right in sign). RPBE met it. Trends between faces are barely tested. No measured case had a halogen, a precursor or a large ligand, or was on Mo or a silicide.", "A random 162 steps were searched again on PET-MAD alone, about three times as hard and from another seed. In rev-vdW-DF2 its top was over 0.1 eV lower (about 14% of a typical barrier) in 24, and that much higher in 11. Only 10 of the lower ones were converged saddles that lead to the products, and those were at most 0.5 eV lower.", "As a test of the program alone, VASP made r²SCAN+rVV10 single points on the same structures for 1099 steps of smaller fragments without spin. Its barriers differed from our DFT code's by a mean 0.004 eV (0.6% of their mean size), and by at most 0.03."], "outcome": "The top is a saddle that was converged on DFT's forces, with a negative curvature along its mode. DFT relaxations from its two sides gave the structures before and after it. Those could stop at 0.05 eV/Å, so either may be a shelf and no true minimum.", "top_above_the_reactants_eV": {"rev-vdW-DF2": 0.32, "r²SCAN+rVV10": 0.33, "optB88-vdW": 0.34, "RPBE": 0.33, "range": "0.02 eV, 6% of their mean size (0.02 eV without RPBE)"}, "reaction_energy_eV": {"rev-vdW-DF2": -0.19, "r²SCAN+rVV10": -0.22, "optB88-vdW": -0.18, "RPBE": -0.17, "range": "0.05 eV, 26% of their mean size (0.04 eV without RPBE)", "signs": "agree"}, "rates": {"about": "By transition-state theory, at kT/h over the highest in free energy of the top and the two sides, with no tunnelling, diffusion or count of equivalent paths. Where two fragments meet, a constant is per site, and is to be multiplied by both coverages. The adsorbate's atoms vibrate harmonically on a rigid slab, with imaginary modes and those under 50 cm⁻¹ raised to that, which understates the entropy of what is loosely bound.", "°C": [200, 300, 400], "forward": {"rev-vdW-DF2_zero_point_change_to_the_top_eV": -0.11, "rev-vdW-DF2_prefactor_over_the_top_at_300_°C_per_s": "9.1e+12", "log10_rate_constant_per_s": {"rev-vdW-DF2": [10.6, 11.1, 11.4], "r²SCAN+rVV10": [10.5, 11.0, 11.3], "optB88-vdW": [10.4, 10.9, 11.3], "RPBE": [10.6, 11.0, 11.4], "range": [0.2, 0.2, 0.1], "range_without_RPBE": [0.2, 0.2, 0.1]}}, "backward": {"rev-vdW-DF2_zero_point_change_to_the_top_eV": 0.01, "rev-vdW-DF2_prefactor_over_the_top_at_300_°C_per_s": "9.3e+12", "log10_rate_constant_per_s": {"rev-vdW-DF2": [7.4, 8.4, 9.1], "r²SCAN+rVV10": [7.0, 8.0, 8.8], "optB88-vdW": [7.3, 8.3, 9.0], "RPBE": [7.6, 8.5, 9.2], "range": [0.6, 0.5, 0.4], "range_without_RPBE": [0.4, 0.4, 0.3]}}}, "in_rev-vdW-DF2": {"apart": {"CH3CH2CH2CH2*": "C to 2 Rh; H to 1 Rh", "CH3CH2CH2CH*": "C to 2 Rh", "H*": "H to 2 Rh"}, "along_the_path": {"before": {"eV_against_the_top_on_the_structures_mesh": -0.31, "parting_C1–H2_Å": 1.17, "bonded": "C to 2 Rh; H to 1 Rh"}, "top": {"eV_against_the_top_on_the_structures_mesh": 0.0, "parting_C1–H2_Å": 1.64, "bonded": "C to 2 Rh; H to 1 Rh"}, "after": {"eV_against_the_top_on_the_structures_mesh": -0.54, "parting_C1–H2_Å": 2.78, "bonded": "C to 2 Rh; H to 2 Rh"}}, "at_the_top": {"bonds_to_the_slab_Å": {"C1–Rh(s)": [2.06, 2.09], "H2–Rh(s)": [1.62]}, "own_bonds_Å": {"C1–C4": 1.52, "C4–C7": 1.53, "C7–C10": 1.53}, "bader_charge_e": -0.15, "bader_charges_e": {"C1": -0.22, "C4": 0.04, "C7": 0.05, "C10": 0.03}, "work_function_eV": {"clean": 5.15, "with_it": 4.76}, "d_band_centre_of_the_bonded_atoms_when_clean_eV": -1.59, "largest_move_of_a_slab_atom_Å": 0.1, "wavenumbers_cm-1": "768i 41 49 81 92 184 211 243 309 389 472 545 717 824 873 890 985 1018 1044 1064 1164 1214 1257 1275 1309 1357 1398 1423 1438 1443 1876 2870 2884 2894 2908 2910 2940 2979 3005", "structure_Å": "C1 0.00 0.00 1.61; H2 1.04 -1.27 1.70; H3 -0.68 -0.47 2.35; C4 0.83 1.12 2.21; H5 1.58 1.47 1.47; H6 1.40 0.73 3.07; C7 -0.02 2.32 2.66; H8 -0.61 2.68 1.79; H9 -0.75 1.99 3.42; C10 0.85 3.46 3.19; H11 1.44 3.14 4.06; H12 1.55 3.81 2.41; H13 0.23 4.32 3.49; Rh(s) 0.80 -1.20 0.10; Rh(s) -1.27 0.45 0.05"}}, "run_times": ["a search for a fragment's poses with the learned potential PET-MAD (85 atoms): 890 s on 16 vCPUs (Intel Xeon).", "a search for a step's saddles with the learned potential PET-MAD (85 atoms): 367 s on 16 vCPUs (AMD EPYC).", "rev-vdW-DF2 search for a saddle and its ends in our DFT code, with the learned potential PET-MAD choosing the steps, 2 runs (85 atoms): 434 to 1,485 s each on 16 vCPUs (AMD EPYC, Intel Xeon).", "rev-vdW-DF2 relaxation of a slab in our DFT code (72 atoms): 34 s on 16 vCPUs (AMD EPYC).", "rev-vdW-DF2 single point on a slab in our DFT code, with a search for lower electronic states, 3 runs (72 to 85 atoms): 25 to 396 s each on 16 vCPUs (AMD EPYC).", "r²SCAN+rVV10 single point on a slab in our DFT code, with a search for lower electronic states, 2 runs (72 to 85 atoms): 122 to 176 s each on 16 vCPUs (AMD EPYC).", "optB88-vdW single point on a slab in our DFT code, with a search for lower electronic states, 2 runs (72 to 85 atoms): 38 to 55 s each on 16 vCPUs (AMD EPYC).", "RPBE single point on a slab in our DFT code, with a search for lower electronic states, 2 runs (72 to 85 atoms): 29 to 70 s each on 16 vCPUs (AMD EPYC).", "searches for saddles and their ends with a learned potential, and not DFT (85 atoms): 24 s on one shared H100.", "rev-vdW-DF2 force constants of an adsorbate by finite differences in our DFT code, 3 runs (85 atoms): 677 to 1,190 s each on 16 vCPUs (AMD EPYC, Intel Xeon)."]}